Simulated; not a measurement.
{"formula": "Mg2Pd6B", "space_group": "P4/mmm", "property": "electric field gradients and quadrupole couplings", "method": {"name": "r²SCAN", "program": "our DFT code", "known_error": "In our tests on 74 crystals, 83 quadrupole couplings of various elements lay typically 10% from the measured ones, and within 25% four times in five, though small ones can be far off."}, "notes": ["The gradients are for atoms at rest. Vzz is the tensor's principal value of largest size. A coupling is the size of eQVzz/h, for the isotope's tabulated quadrupole moment Q (Stone, IAEA, INDC(NDS)-0833, 2021). A site's number counts its element's sites in the structure's order."], "caution": "Some of these results are doubtful; see the notes after them.", "structure": {"cell": {"a": 4.161, "c": 7.622}, "sites": [["Mg", "2g", 0, 0, 0.2607], ["Pd", "2e", 0, 0.5, 0.5], ["Pd", "2f", 0, 0.5, 0], ["Pd", "2h", 0.5, 0.5, 0.265], ["B", "1c", 0.5, 0.5, 0]], "relaxed_in": "r²SCAN", "starting_structure": "a calculated one, made by putting other elements into a structure from the Materials Project or the Crystallography Open Database and relaxing it with the learned potential PET-OMat"}, "values": {"sites": {"Mg": {"Vzz_1e21_V_per_m2": -0.06, "asymmetry": 0.0, "isotope": "25Mg", "quadrupole_coupling_size_MHz": 0.265, "highest_NQR_line_MHz": 0.08}, "Pd1": {"Vzz_1e21_V_per_m2": -5.82, "asymmetry": 0.17, "isotope": "105Pd", "quadrupole_coupling_size_MHz": 92.9, "highest_NQR_line_MHz": 27.7}, "Pd2": {"Vzz_1e21_V_per_m2": -4.5, "asymmetry": 0.44, "isotope": "105Pd", "quadrupole_coupling_size_MHz": 71.8, "highest_NQR_line_MHz": 20.8}, "Pd3": {"Vzz_1e21_V_per_m2": 0.96, "asymmetry": 0.0, "isotope": "105Pd", "quadrupole_coupling_size_MHz": 15.3, "highest_NQR_line_MHz": 4.59}, "B": {"Vzz_1e21_V_per_m2": -0.32, "asymmetry": 0.0, "Vzz_axis": "along c (towards a neighbouring Pd)", "isotope": "11B", "quadrupole_coupling_size_MHz": 0.312, "highest_NQR_line_MHz": 0.156}}}, "ground_state": {"method": "r²SCAN", "program": "our DFT code", "energy_above_hull_meV_per_atom": 68, "magnetic_order": "none"}, "notes_on_the_results": {"notes": ["By Löwdin's projections, B's p orbital along the axis of Vzz holds 0.83 electrons, and the two across it 0.86 each on average. These counts move charge from anions to cations, so they compare only between sites with like neighbours, and to about 0.03 electron. In our tests an imbalance of under 0.2 electron followed the gradient poorly.", "The gradient at Pd1, Pd2 and Pd3 is what is left of large parts that cancel. In our repeats of gradients over 0.3 × 10²¹ V/m² that passed our other checks, our DFT code's and VASP's sizes differed by over a quarter at 3 of 36 sites of Pd and 12 of 55 of Pt.", "At Mg, Pd1, Pd2 and Pd3, a coarser mesh of k-points may change the gradient by up to a quarter, or by 0.04 × 10²¹ V/m² where it is small.", "The remaining notes are on the crystal's structure and ground state.", "The crystal lies 68 meV per atom above another structure of this formula, one from Alexandria in space group Fm-3m."]}, "run_times": {"this_property": ["Our DFT code, r²SCAN single point with electric field gradients (9 atoms, 3,072 k-points): 17 s on 16 vCPUs (AMD EPYC).", "Our DFT code, r²SCAN single point with electric field gradients (9 atoms, 1,440 k-points): 28 s on 4 vCPUs (AMD EPYC).", "Our DFT code, r²SCAN single point (9 atoms, 648 k-points): 22 s on 4 vCPUs (AMD EPYC).", "Together these used 7.9 vCPU-minutes."]}}